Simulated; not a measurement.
{"series": "Ru(cymene)(chd)* → Ru(cyclo[C(C(CH3)2)CHCHC(CH3)CHCH])(chd)* + H* (cymene is p-cymene, C10H14) (chd is 1,3-cyclohexadiene, C6H8) on Ru(0001)", "what_changes": "the layer that covers the face", "about": "These values are gathered from the members' own records, and the series may have further members that aren't given here. A pair of members is compared in the methods that have both. The methods disagree on it if two put it in opposite orders, each by more than any stated margin, and it's otherwise too close to tell if one is within that margin. Signs are counted likewise. A percentage is null where the mean size is within the margin. Agreement between methods doesn't show that they're right.", "quantities": [{"quantity": "the top above the free molecule, in eV", "methods_and_checks": ["Plane-wave PAW DFT. rev-vdW-DF2 made the structures and vibrations, from starts that learned potentials proposed, and r²SCAN+rVV10, optB88-vdW and RPBE are single points on those structures. optB88-vdW is close kin to rev-vdW-DF2, so their agreement shows little. RPBE has no dispersion, so it binds large fragments too weakly, to the slab and to each other. A star marks what is adsorbed. Energies are electronic, with no zero-point energy unless they say so. PET-MAD ran with D3 dispersion. A covered cell keeps its whole layer, and no barrier to getting through that is counted. Against 15 barriers of small molecules on Ru, Rh, Ir and NiAl, derived from measurements (three are those of functionals that match molecular beams, one of them RPBE), the mean absolute error was 0.41 eV (46% of the mean size) in rev-vdW-DF2, 0.50 (55%) in r²SCAN+rVV10, 0.35 (39%) in optB88-vdW and 0.16 (18%) in RPBE. On average rev-vdW-DF2 put the 7 from the gas 0.56 eV (77%) too low, the 5 splittings on the surface 0.29 eV (31%) too low and the 3 recombinations 0.28 eV (22%) too high. In rev-vdW-DF2, 29 differences between them of over 0.2 eV (0.87 on average) were 58% off, and 86% had the right sign. So rev-vdW-DF2 missed our pass mark (0.2 eV and 25%, with differences under 50% off and 85% right in sign). RPBE met it. Trends between faces are barely tested. No measured case had a halogen, a precursor or a large ligand, or was on Mo or a silicide. That check is of clean faces. Among spectators only two values were checked, water's binding among O on Ru and CO's barrier to burning among O on Rh (with 0.44 of a layer, against the measured 0.5), and the mean absolute error was 0.18 eV (20% of the mean size) in rev-vdW-DF2, 0.33 (37%) in r²SCAN+rVV10, 0.18 (21%) in optB88-vdW and 0.27 (30%) in RPBE. These are too few for a pass."], "members": [{"member": "none", "rev-vdW-DF2": -1.58, "r²SCAN+rVV10": -2.09, "optB88-vdW": -1.42, "RPBE": 1.48}, {"member": "cymene*, 1 in the cell, or 0.6 a nm² (cymene is p-cymene, C10H14)", "note": "Its own record lists doubts.", "rev-vdW-DF2": -1.24, "r²SCAN+rVV10": -1.69, "optB88-vdW": -1.18, "RPBE": 2.02}, {"member": "NH*, 6 in the cell, or 3.8 a nm²", "note": "Its own record lists doubts.", "rev-vdW-DF2": -0.53, "r²SCAN+rVV10": -0.96, "optB88-vdW": -0.44, "RPBE": 2.54}, {"member": "H*, 8 in the cell, or 5.0 a nm²", "note": "Its own record lists doubts.", "rev-vdW-DF2": -1.43, "r²SCAN+rVV10": -1.91, "optB88-vdW": -1.28, "RPBE": 1.67}, {"member": "O*, 8 in the cell, or 5.0 a nm²", "note": "Its own record lists doubts.", "rev-vdW-DF2": -0.99, "r²SCAN+rVV10": -1.45, "optB88-vdW": -0.88, "RPBE": 2.22}, {"member": "CO*, 9 in the cell, or 5.7 a nm²", "note": "Its own record lists doubts.", "rev-vdW-DF2": -1.63, "r²SCAN+rVV10": -2.01, "optB88-vdW": -1.39, "RPBE": 2.79}, {"member": "NH*, 9 in the cell, or 5.7 a nm²", "note": "Its own record lists doubts.", "rev-vdW-DF2": -0.35, "r²SCAN+rVV10": -0.77, "optB88-vdW": -0.23, "RPBE": 2.9}, {"member": "O*, 12 in the cell, or 7.5 a nm²", "note": "Its own record lists doubts.", "rev-vdW-DF2": -0.57, "r²SCAN+rVV10": -0.76, "optB88-vdW": -0.8, "RPBE": 1.4}, {"member": "H*, 16 in the cell, or 10.1 a nm²", "note": "Its own record lists doubts.", "rev-vdW-DF2": -1.09, "r²SCAN+rVV10": -1.57, "optB88-vdW": -0.98, "RPBE": 2.05}], "agreement": {"margin": 0.05, "all methods but RPBE": {"on_each_member's_sign": {"agree": 9, "disagree": 0}, "on_each_pair's_order": {"agree": 33, "disagree": 1, "too_close_to_tell": 2}}, "all methods": {"on_each_member's_sign": {"agree": 0, "disagree": 9}, "on_each_pair's_order": {"agree": 21, "disagree": 12, "too_close_to_tell": 3}}, "r²SCAN+rVV10 against rev-vdW-DF2": {"on_each_member's_sign": {"agree": 9, "disagree": 0}, "on_each_pair's_order": {"agree": 33, "disagree": 0, "too_close_to_tell": 3}, "mean_difference": -0.422, "mean_absolute_difference_as_percent_of_the_mean_size": 40.4, "mean_absolute_difference_in_changes_between_members_as_percent_of_their_mean_size": 16.9}, "optB88-vdW against rev-vdW-DF2": {"on_each_member's_sign": {"agree": 9, "disagree": 0}, "on_each_pair's_order": {"agree": 34, "disagree": 0, "too_close_to_tell": 2}, "mean_difference": 0.09, "mean_absolute_difference_as_percent_of_the_mean_size": 13.5, "mean_absolute_difference_in_changes_between_members_as_percent_of_their_mean_size": 22.6}, "RPBE against rev-vdW-DF2": {"on_each_member's_sign": {"agree": 0, "disagree": 9}, "on_each_pair's_order": {"agree": 22, "disagree": 11, "too_close_to_tell": 3}, "mean_difference": 3.16, "mean_absolute_difference_as_percent_of_the_mean_size": 302.7, "mean_absolute_difference_in_changes_between_members_as_percent_of_their_mean_size": 106.2}}}]}